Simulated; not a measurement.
{"formula": "La2RuRh3As4", "space_group": "P-4m2", "property": "surface energy and work function", "of": {"face": "(1 0 0)", "terminations": ["LaRuRhAs2, with LaRh2As2 at 2.16 Å beneath it as cut", "LaRh2As2, with LaRuRhAs2 at 2.16 Å beneath it as cut"]}, "method": {"name": "r²SCAN on a slab", "program": "dft", "known_error": "In our r²SCAN tests, work functions were 0.2 eV too low on average and up to 0.7 (37 faces of 16 crystals), and five elements' mean surface energies within 21% of measurement; compounds' are untested."}, "notes": ["The surface stress is rough: in our test on one face of a metal, it went from 0.8 to 1.9 N/m with the mesh and the thickness.", "The cut breaks 14.0 La–As (3.23 to 3.30 Å), 11.7 La–Rh (3.30 to 3.35 Å), 7.0 Rh–As (2.45 to 2.53 Å), 4.7 Ru–Rh (3.06 Å), 2.3 La–Ru (3.35 Å) and 2.3 Ru–As (2.53 Å) bonds per nm², for the two new faces together.", "The slab's two sides differ, so its energy and stress are their means, and any pair of numbers is in the order of the terminations.", "The slab is bare and stoichiometric. A learned potential (PET-OMat) chose its cut and starting positions, from which r²SCAN relaxed it, with its middle held. A reconstruction may have been missed, and no other thickness was tried."], "structure": {"cell": {"a": 4.32, "c": 9.921}, "sites": [["La", "2g", 0, 0.5, 0.258], ["Ru", "1a", 0, 0, 0], ["Rh", "1b", 0.5, 0.5, 0], ["Rh", "2g", 0, 0.5, 0.6175], ["As", "1c", 0.5, 0.5, 0.5], ["As", "1d", 0, 0, 0.5], ["As", "2g", 0, 0.5, 0.8681]], "relaxed_in": "r²SCAN", "starting_structure": "a calculated one from the Alexandria database", "slab": {"atoms": 30, "thickness_A": 13.0, "surface_cell": {"a": 4.32, "b": 9.92, "gamma": 90.0}}}, "values": {"mean_surface_energy_J_per_m2": 1.08, "work_function_eV": [3.99, 3.99], "mean_tensile_surface_stress_averaged_over_directions_N_per_m": 2.5, "outer_atoms_move_out_from_slab_middle_A": [{"La": -0.07, "Ru": -0.4, "Rh": 0.1, "As": {"least": 0.02, "greatest": 0.34}}, {"La": -0.13, "Rh": {"least": -0.42, "greatest": 0.1}, "As": {"least": -0.09, "greatest": 0.35}}]}, "ground_state": {"method": "r²SCAN", "program": "dft", "energy_above_hull_meV_per_atom": 0, "magnetic_order": "none"}, "run_times": {"this_property": ["The learned potential PET-OMat, first guess at the structure, which DFT may not use (10 atoms): 11 s on 4 vCPUs (Intel Xeon).", "The learned potential PET-OMat, screening and relaxations of candidate slabs, 3 runs (at most 112 atoms): from 26 s (1 face) to 4.5 min (13 faces) on 16 vCPUs (AMD EPYC), summing to 6.3 min.", "r²SCAN relaxation in a fixed cell, 4 runs (cell with vacuum): from 48 s (40 atoms, 36 k-points, 5 steps) to 4.8 min (40 atoms, 24 k-points, 9 steps) on 16 vCPUs (Intel Xeon), summing to 8.0 min.", "r²SCAN single point, 8 runs: from 31 s (10 atoms, 1,183 k-points) to 2.0 min (30 atoms, 78 k-points, cell with vacuum) on 16 vCPUs (Intel Xeon), summing to 10 min.", "Together these used 6.5 vCPU-hours.", "These runs were for 4 cuts of its faces together."]}}